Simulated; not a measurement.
{"material": "amorphous SiO₂/largely crystalline HfO₂ with an oxide layer of 75% Sn and 25% Li", "family": "dipole layers between amorphous silica and largely crystalline hafnia", "design": {"dopant": "Sn", "codopant": "Li", "share": 25}, "added_cations_1e14_per_cm2": {"Li": 1.81, "Sn": 5.44}, "method": "Learned potentials made this structure. NEP89 quenched the two films, and PET-MAD relaxed them, and then, with every mass set to 25 u, melted the middle of the stack at 5000 K, held it at 3200 K for 4.5 ps, cooled it to 1400 K in 9 ps and then to 100 K, and relaxed it. r²SCAN at 500 eV (PAW, Γ point, dipole correction) then relaxed it for up to 12 steps, towards 0.12 eV/Å. Atoms tagged 0 stayed where the potentials put them, and those tagged 2 moved as one body. The undoped stacks' and crystalline oxides' values were calculated beforehand in the DFT code, with the same PAW files. A threshold shift is the vacuum step of a blank, which is the same stack with a layer of HfO₂, less this stack's.", "check_against_measurements": "This method missed its check: for six elements, differences between mean shifts were 0.32 V off, where 0.25 was allowed and predicting no change gives 0.44. That supports a large change's direction, and not its size. The other quantities are unchecked. No measured shift was compared for Li. No measured shift was compared for Sn.", "limits": "There is no silicon channel, gate metal or fixed charge, and the layer was put at the interface by hand. The potentials have no explicit long-range electrostatics. PET-MAD's energies favour large dipoles more than r²SCAN's do, so it probably exaggerates differences between layers. The slab's free faces can set its gap. The melt's height is fixed by an assumed volume for each oxide, which the added thickness mostly repeats.", "note": "This is one small glass. Its step scatters from glass to glass by 0.6 to 1.2 V, depending on the layer, so only the mean of many is a prediction. A state's shares are as the DFT code divides it among the atoms, and another division would give other shares.", "zero_of_the_shifts": "The blank only adds HfO₂ to HfO₂, which should shift nothing, yet its vacuum step lies 0.26 ± 0.05 V from that of the stack with no layer, for an unknown cause. So the zero of these shifts is unsure by about that much, and those from the blank were mostly more negative than the measured ones.", "threshold_shift_of_all_cells_V": {"mean": -0.307, "standard_error": 0.076, "cells": 122, "mean_from_the_stack_with_no_layer": -0.059}, "r2SCAN": {"vacuum_step_hafnia_less_silica_eV": -1.064, "slab_gap_eV": 2.992, "highest_filled_state_shares": {"Si": 0.02, "O": 0.96, "Hf": 0.0, "Li": 0.0, "Sn": 0.02}, "lowest_empty_state_shares": {"Si": 0.03, "O": 0.56, "Hf": 0.07, "Li": 0.01, "Sn": 0.33}, "threshold_shift_V": -0.848, "largest_force_left_eV_per_angstrom": 0.114, "dopants": {"Li": {"effective_coordination_number": 3.42, "oxygen_bond_angstrom": 2.015, "share_of_its_oxygens_on_Si": 0.5, "share_of_its_oxygens_on_Hf": 0.5}, "Sn": {"effective_coordination_number": 4.79, "oxygen_bond_angstrom": 2.015, "share_of_its_oxygens_on_Si": 0.42, "share_of_its_oxygens_on_Hf": 0.54}}, "Si_O_Si_bridges": 42, "oxygens_on_one_Si": 12, "O_O_bonds": 0}, "structure_from_the_learned_potentials": {"cell_angstrom": [10.5, 10.5, 29.0], "elements": "Si Si O O O O Si Si O Si Si Si O O Si O O O O O Si Si Si O Si Si O O Si Si O Si O O O O O Si Si O O O O O O O O O O O Si O Si O O O Si O O O Si O O O O O O O O Si Si O O O O O O O O Hf Hf O Hf Hf O O Hf O O Hf Hf O O O Hf O O O O O O O Hf O O Hf Hf Hf Hf O O Hf Hf O O O Hf Hf O O O O O O Hf O O Hf Hf O O O O Hf O O Hf O O O Hf O Hf O Li Sn O Sn Sn O O Sn O O O O O O O O Li O Sn Sn O", "tags": "010100010111011111010101011000001110111100011011101101011010000110011010122222112222222112211212121211111112222112212221112122121212211111221111111111111111111111111", "positions_angstrom": [[0.085, 1.847, 6.381], [1.006, 8.121, 9.423], [5.733, 1.923, 9.044], [1.445, 3.157, 11.696], [9.48, 2.924, 5.75], [9.494, 8.159, 6.321], [8.336, 3.964, 6.377], [4.74, 0.712, 12.163], [6.788, 7.422, 6.092], [2.686, 2.442, 10.997], [6.802, 1.946, 10.306], [7.765, 3.542, 12.694], [6.843, 3.628, 5.802], [5.256, 6.146, 12.074], [5.87, 7.18, 11.001], [9.337, 3.177, 12.421], [7.355, 6.6, 10.569], [10.171, 9.51, 16.414], [8.656, 5.58, 6.273], [2.117, 1.987, 14.737], [0.212, 9.227, 6.672], [0.002, 3.9, 11.519], [4.4, 2.756, 8.649], [4.584, 2.282, 16.108], [8.275, 7.118, 6.753], [8.61, 7.45, 9.893], [1.443, 8.95, 10.755], [4.267, 8.167, 5.31], [3.259, 9.254, 6.06], [3.869, 7.798, 8.428], [1.657, 8.867, 5.949], [5.261, 3.991, 6.063], [7.148, 2.531, 13.851], [0.263, 5.388, 12.076], [1.995, 10.161, 15.271], [4.216, 2.88, 5.438], [1.445, 0.199, 12.787], [7.81, 8.88, 12.248], [1.114, 0.702, 14.298], [3.472, 3.288, 9.86], [1.594, 2.156, 5.832], [10.28, 0.24, 6.185], [2.362, 7.375, 8.856], [4.864, 7.673, 9.778], [4.955, 0.318, 13.725], [8.092, 7.309, 8.373], [8.285, 1.699, 9.642], [3.848, 2.065, 12.086], [6.956, 3.268, 11.277], [3.715, 9.208, 7.631], [8.321, 6.33, 14.135], [8.553, 8.833, 10.774], [5.203, 6.975, 5.989], [9.775, 5.944, 14.69], [8.313, 3.641, 7.958], [2.138, 1.019, 10.398], [2.134, 10.239, 11.4], [0.012, 2.103, 7.983], [10.235, 7.148, 9.78], [4.516, 6.73, 7.429], [3.172, 1.799, 6.109], [5.078, 5.465, 5.364], [3.427, 1.845, 7.72], [2.722, 3.704, 17.85], [10.026, 3.715, 9.966], [3.462, 0.288, 5.553], [4.916, 3.97, 7.676], [3.743, 9.956, 11.688], [6.093, 0.825, 11.287], [9.313, 2.744, 8.851], [4.574, 5.958, 13.591], [0.502, 9.185, 8.291], [0.481, 9.614, 19.351], [4.334, 4.228, 21.877], [1.858, 2.473, 23.635], [4.667, 5.978, 23.689], [9.916, 2.471, 23.69], [1.858, 5.976, 23.636], [5.511, 0.717, 18.133], [9.471, 5.958, 18.456], [3.224, 9.475, 22.162], [7.106, 9.477, 23.634], [5.812, 7.724, 23.264], [0.56, 4.22, 23.265], [4.334, 0.726, 21.878], [1.806, 7.726, 21.676], [0.559, 7.722, 23.263], [5.538, 7.841, 17.743], [7.693, 5.05, 13.281], [0.562, 0.721, 23.265], [8.475, 9.474, 22.162], [8.351, 7.646, 13.161], [5.711, 5.963, 19.678], [9.586, 0.723, 21.877], [4.346, 2.421, 18.327], [7.057, 7.722, 21.676], [2.677, 8.21, 17.733], [1.858, 9.473, 23.635], [0.383, 5.947, 19.898], [7.108, 5.977, 23.636], [1.502, 7.716, 14.449], [2.967, 9.422, 20.008], [6.771, 4.28, 19.543], [8.464, 0.661, 18.167], [8.199, 2.499, 19.955], [1.664, 7.643, 19.503], [1.572, 4.21, 19.532], [3.223, 5.978, 22.162], [5.809, 0.724, 23.264], [4.666, 9.474, 23.689], [7.104, 2.473, 23.634], [4.298, 9.523, 18.31], [9.362, 9.343, 18.179], [9.917, 5.972, 23.687], [1.806, 4.225, 21.679], [5.685, 9.395, 19.811], [8.473, 2.471, 22.163], [8.474, 5.972, 22.162], [4.664, 2.478, 23.69], [8.188, 9.446, 20.044], [2.981, 2.486, 20.04], [4.853, 7.418, 14.361], [9.584, 4.22, 21.878], [0.192, 1.942, 16.831], [3.224, 2.477, 22.162], [7.056, 0.724, 21.678], [0.316, 7.422, 17.852], [5.809, 4.226, 23.265], [9.24, 2.596, 18.06], [7.054, 4.226, 21.679], [8.217, 5.976, 20.073], [1.807, 0.727, 21.677], [9.585, 7.723, 21.875], [6.773, 7.669, 19.564], [8.23, 7.642, 18.103], [2.88, 5.981, 19.814], [6.929, 0.703, 19.594], [7.286, 9.763, 15.684], [4.335, 7.726, 21.875], [9.916, 9.472, 23.689], [1.662, 0.772, 19.584], [8.186, 4.384, 18.062], [8.116, 0.776, 14.728], [5.683, 2.553, 19.836], [4.603, 8.766, 13.067], [3.783, 0.677, 15.327], [5.591, 4.021, 17.67], [6.086, 8.173, 15.813], [1.293, 8.405, 16.231], [5.167, 4.738, 14.527], [0.426, 2.365, 19.5], [1.43, 3.341, 16.334], [7.963, 10.27, 13.006], [6.211, 8.544, 11.899], [0.198, 4.363, 17.884], [1.793, 4.935, 15.405], [2.956, 0.75, 17.992], [7.35, 6.641, 15.418], [10.06, 0.955, 14.438], [7.774, 2.398, 16.286], [4.357, 5.986, 18.422], [3.043, 5.765, 13.165], [1.139, 5.892, 13.816], [6.185, 3.522, 15.726], [4.507, 9.564, 16.192]]}, "structure_after_r2SCAN": {"cell_angstrom": [10.5, 10.5, 29.0], "elements": "Si Si O O O O Si Si O Si Si Si O O Si O O O O O Si Si Si O Si Si O O Si Si O Si O O O O O Si Si O O O O O O O O O O O Si O Si O O O Si O O O Si O O O O O O O O Si Si O O O O O O O O Hf Hf O Hf Hf O O Hf O O Hf Hf O O O Hf O O O O O O O Hf O O Hf Hf Hf Hf O O Hf Hf O O O Hf Hf O O O O O O Hf O O Hf Hf O O O O Hf O O Hf O O O Hf O Hf O Li Sn O Sn Sn O O Sn O O O O O O O O Li O Sn Sn O", "tags": "010100010111011111010101011000001110111100011011101101011010000110011010122222112222222112211212121211111112222112212221112122121212211111221111111111111111111111111", "positions_angstrom": [[0.085, 1.847, 6.381], [0.996, 8.092, 9.392], [5.733, 1.923, 9.044], [1.476, 3.107, 11.683], [9.48, 2.924, 5.75], [9.494, 8.159, 6.321], [8.336, 3.964, 6.377], [4.772, 0.603, 12.042], [6.788, 7.422, 6.092], [2.714, 2.406, 10.961], [6.828, 1.881, 10.259], [7.822, 3.42, 12.609], [6.843, 3.628, 5.802], [5.285, 5.984, 11.902], [5.907, 7.087, 10.919], [9.39, 3.047, 12.354], [7.404, 6.511, 10.53], [10.11, 9.311, 16.043], [8.656, 5.58, 6.273], [2.172, 1.887, 14.567], [0.212, 9.227, 6.672], [0.028, 3.822, 11.473], [4.4, 2.756, 8.649], [4.678, 2.107, 15.866], [8.275, 7.118, 6.753], [8.642, 7.385, 9.872], [1.407, 8.923, 10.716], [4.267, 8.167, 5.31], [3.259, 9.254, 6.06], [3.869, 7.798, 8.428], [1.657, 8.867, 5.949], [5.261, 3.991, 6.063], [7.187, 2.403, 13.745], [0.232, 5.33, 11.982], [1.985, 10.061, 15.122], [4.216, 2.88, 5.438], [1.494, 0.143, 12.667], [7.822, 8.782, 12.201], [1.133, 0.631, 14.161], [3.479, 3.305, 9.853], [1.594, 2.156, 5.832], [10.28, 0.24, 6.185], [2.362, 7.375, 8.856], [4.89, 7.654, 9.744], [4.956, 0.147, 13.584], [8.092, 7.309, 8.373], [8.309, 1.652, 9.595], [3.895, 1.969, 12.001], [6.986, 3.2, 11.215], [3.715, 9.208, 7.631], [8.384, 6.206, 14.03], [8.576, 8.764, 10.74], [5.203, 6.975, 5.989], [9.845, 5.873, 14.605], [8.313, 3.641, 7.958], [2.149, 1.014, 10.303], [2.158, 10.212, 11.275], [0.012, 2.103, 7.983], [10.258, 7.079, 9.733], [4.516, 6.73, 7.429], [3.172, 1.799, 6.109], [5.078, 5.465, 5.364], [3.427, 1.845, 7.72], [2.793, 3.541, 17.578], [10.042, 3.707, 9.933], [3.462, 0.288, 5.553], [4.916, 3.97, 7.676], [3.763, 9.887, 11.501], [6.148, 0.724, 11.205], [9.313, 2.744, 8.851], [4.59, 5.768, 13.395], [0.502, 9.185, 8.291], [0.526, 9.449, 18.993], [4.404, 4.026, 21.55], [1.927, 2.271, 23.308], [4.736, 5.776, 23.362], [9.986, 2.268, 23.362], [1.927, 5.773, 23.309], [5.551, 0.514, 17.854], [9.507, 5.776, 18.119], [3.293, 9.272, 21.835], [7.176, 9.274, 23.306], [5.881, 7.522, 22.936], [0.63, 4.018, 22.938], [4.404, 0.524, 21.551], [1.876, 7.523, 21.349], [0.629, 7.519, 22.936], [5.517, 7.591, 17.498], [7.786, 4.934, 13.164], [0.632, 0.519, 22.938], [8.544, 9.272, 21.835], [8.384, 7.553, 13.105], [5.757, 5.751, 19.422], [9.656, 0.52, 21.55], [4.411, 2.241, 18.053], [7.126, 7.519, 21.349], [2.686, 8.05, 17.424], [1.927, 9.271, 23.308], [0.427, 5.773, 19.566], [7.178, 5.774, 23.309], [1.58, 7.64, 14.154], [3.012, 9.239, 19.692], [6.835, 4.094, 19.24], [8.53, 0.467, 17.856], [8.272, 2.305, 19.637], [1.711, 7.448, 19.186], [1.621, 4.036, 19.239], [3.292, 5.775, 21.835], [5.879, 0.522, 22.937], [4.735, 9.272, 23.362], [7.174, 2.271, 23.307], [4.34, 9.316, 18.037], [9.382, 9.139, 17.86], [9.987, 5.77, 23.36], [1.876, 4.022, 21.352], [5.746, 9.191, 19.518], [8.543, 2.269, 21.836], [8.543, 5.77, 21.835], [4.733, 2.275, 23.363], [8.249, 9.242, 19.712], [3.054, 2.272, 19.723], [4.854, 7.217, 14.178], [9.654, 4.018, 21.551], [0.304, 1.74, 16.622], [3.293, 2.274, 21.835], [7.126, 0.521, 21.351], [0.338, 7.261, 17.534], [5.878, 4.023, 22.938], [9.295, 2.412, 17.783], [7.123, 4.023, 21.352], [8.278, 5.775, 19.747], [1.876, 0.524, 21.35], [9.654, 7.521, 21.548], [6.809, 7.455, 19.266], [8.248, 7.442, 17.792], [2.935, 5.801, 19.482], [6.985, 0.497, 19.279], [7.33, 9.522, 15.562], [4.405, 7.524, 21.548], [9.986, 9.269, 23.362], [1.704, 0.597, 19.253], [8.241, 4.203, 17.742], [8.185, 0.583, 14.686], [5.764, 2.358, 19.536], [4.536, 8.641, 12.951], [3.8, 0.507, 15.189], [5.628, 3.877, 17.4], [6.102, 7.96, 15.597], [1.288, 8.269, 15.946], [5.202, 4.541, 14.287], [0.489, 2.197, 19.245], [1.484, 3.196, 16.091], [7.965, 10.181, 12.933], [6.23, 8.424, 11.862], [0.247, 4.169, 17.593], [1.826, 4.85, 15.253], [3.019, 0.574, 17.644], [7.351, 6.418, 15.276], [10.081, 0.906, 14.249], [7.813, 2.209, 16.116], [4.444, 5.747, 18.088], [3.062, 5.568, 12.955], [1.198, 5.789, 13.656], [6.243, 3.357, 15.483], [4.54, 9.349, 15.937]]}, "run_times": ["melt and quench of 2 cells with the learned potential PET-MAD, 64 runs (165 atoms): 2,043 to 7,352 s each on 4 vCPUs (AMD EPYC, Intel Xeon).", "r²SCAN relaxation, 126 runs (165 atoms): 115 to 735 s each on 16 vCPUs (AMD EPYC, Intel Xeon).", "HSE06 single point, 3 runs (165 atoms): 440 to 572 s each on 16 vCPUs (AMD EPYC)."]}